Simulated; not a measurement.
{"property": "core-level binding energies and their shifts (XPS)", "surface": "bare amorphous Al₂O₃", "species": "AlMe3 (trimethylaluminium), after a reaction on the surface. It is split into C2H6Al (bonded to the surface's Al and O) and CH3 (bonded to the surface's Al). Within the adsorbate 1 Al–C bond opened. Within the slab 1 Al–O bond formed.", "structure_from": "r²SCAN+rVV10 in our DFT code relaxed it, after a search with a learned potential. That search was for the whole adsorbate and met this product on the way, so other products may lie lower, and the barrier to it wasn't calculated. In that functional it lies at -3.16 eV from the clean slab and the free adsorbate.", "series": ["Core levels of the products of the adsorption of the methylaluminium chlorides on bare amorphous Al₂O₃, changing the number of Cl", "Core levels of the products of the adsorption of compounds of Al on bare amorphous Al₂O₃, changing the ligands", "Core levels of the products of the adsorption of the compounds MMe3 on bare amorphous Al₂O₃, changing the central atom M", "Core levels of the products of the adsorption of AlMe3 on bare Al₂O₃, changing its form and face", "Core levels of the products of the adsorption of AlMe3 on amorphous Al₂O₃, changing how the surface is ended"], "slab": "The slab was cut from a glass that the learned potential PET-MAD-S 1.6 quenched from the melt, and that r²SCAN+rVV10 relaxed to zero stress. Its lower part is held, and carries three split water molecules. That potential placed the water, and annealed the slab, and r²SCAN+rVV10 then chose among several forms. Here its cell has 37 Al, 57 O, 15 H and 3 C in all, on 1.11 nm², which makes 0.90 of the added species per nm². This is one patch of 1.1 nm² of one glass, whose sites differ from each other and from other patches'.", "definition": "A binding energy is the energy that takes one electron out of that atom's core shell, with the other electrons relaxed and the nuclei held, as in the main line of an X-ray photoelectron spectrum (XPS). It counts from the clean face's vacuum level, with the substrate's own lines held where they are on the clean face, as spectra are aligned in practice. A measured spectrum counts from the sample's Fermi level, and so lies several eV lower, so it's the distances between the lines here, the substrate's included, that compare with one. A shift is this line less the other, so that a positive one is a higher binding energy. Its initial-state part is the change in the depth of the shell's Kohn–Sham level without a hole, and its final-state part is the rest, which is negative where the hole is better screened. Satellites, multiplets and vibrations are left out.", "method": "Plane-wave PAW DFT in VASP 6.6.1, in r²SCAN, HSE06 and PBEsol, all on that one structure, with a cutoff of 450 eV, real-space projectors, Gaussian smearing of 0.05 eV, the Γ point, and the Coulomb kernel cut off across the vacuum. The PAW files are Al_GW, O, H and C. Each energy is the difference of two self-consistent total energies, with and without the hole (ΔSCF). The hole is spherical and has no spin, and the rest of the core is frozen. The runs have no spin. The electron leaves the slab. Our own classical correction turns the thin slab, with a hole in every cell, into a thick solid with one hole. It treats the hole as a charge in a layered dielectric (after Komsa and Pasquarello, Phys. Rev. Lett. 110, 095505, 2013), whose permittivity is the slab's own answer to a field in r²SCAN. With a hole the bands' fillings are held, with few or no empty bands, so VASP's warnings of too few bands and of their order are expected. The energy is minimised until a step gains under 3 meV, or for at most 16 steps (twice, if those still gain over 30), in PBEsol from the ground state's orbitals, and then in each other functional from the last one's. That aims at the state which grows out of the ground state, though where the hole pulls an empty level down, electrons can drift into it. Charges are Bader's, from critic2, and count the hole's own. They're only a rough guide to a shift, since a hole makes its atom's basin swell, and the border between two atoms of one element moves easily. So a species' gain of Bader electrons overstates what the hole draws from the slab, most of all where its atom is bonded to the surface. A bond here is a distance within about 0.4 Å of the sum of two covalent radii. For H that is 0.3 Å, so a line's fragment may be named without an H that bridges to the surface.", "scale": "The calculation gives only differences, so each functional is made to match one measured line of each element, which no shift depends on: Al 2p3/2 at 72.7 eV from the Fermi level in aluminium (as given by Preobrajenski et al., 2021), with HSE06 made to match r²SCAN on AlCl3 gas instead; C 1s at 290.84 eV in CH4 gas (as given by Wang and Chong, 2025); O 1s at 539.9 eV in H2O gas (as given by Ozaki et al., 2016). ", "known_errors": "Our lab check was on OH, water and small molecules on oxides, half of them on TiO₂. r²SCAN missed 14 measured shifts between two lines of one element in one sample by 0.30 eV on average, or 11% of their mean size (HSE06 by 0.31 eV and PBEsol by 0.29 eV), and by 1.1 at most, and had the right sign in 14 of the 14 of 0.2 eV or more. It missed 4 distances between lines of unlike elements by 0.34 eV on average, or 0.16% (HSE06 by 0.26 eV and PBEsol by 0.53 eV), and by 0.5 at most. That met our own marks. It had no case like this one, with such a species on this sort of substrate, so these values' errors may be larger. The scale of Al is set in a metallic crystal, and carries over to other materials less well. On such scales r²SCAN's binding energies of gases were off from measurements by -0.1 to +0.1 eV for Sn, -1.2 to -0.3 eV for Ti, -1.1 to -0.3 eV for Cr, +0.3 to +0.4 eV for Fe and +0.2 to +0.9 eV for Co (at most 0.3%), and no other element was tested. A distance between such a line and another element's has that error too, and shifts between like compounds should be surer. On the molecules by which we chose the PAW files, r²SCAN's shifts differed on average from those of all-electron PySCF, whose whole core relaxes, by 0.15 eV for Al (6%; 6 molecules; 0.09 eV in the final-state part alone), 0.05 eV for C (1%; 10 molecules; 0.03 eV in the final-state part alone) and 0.03 eV for O (2%; 8 molecules; 0.05 eV in the final-state part alone). In tests on a few insulators and semiconductors, a line moved by 0.03 eV on average and 0.16 at most with the holes twice as far apart, at the same coverage (21 holes, in PBEsol); by 0.03 eV on average and 0.10 at most with a thicker slab (9 holes, in PBEsol); by 0.01 eV on average and 0.08 at most with a finer k-mesh (15 holes, in PBEsol); by 0.03 eV on average and 0.13 at most with a cutoff of 600 eV and exact projectors (9 holes, in r²SCAN). Between our thin slabs of one compound, the distance of the substrate's own lines from each other varies by up to about 0.4 eV (0.7 in SrTiO₃). No shift of a surface species from a free molecule was checked against measurements, and such a one also has the error of the face's vacuum level. The lines are for this coverage, and include the field of the species in the other cells. In three PBEsol tests outside metals, a quarter of the coverage moved a line by 0.14 to 0.37 eV, or 14 to 27% of the species' change to the vacuum level. A line also depends on its structure: bonds 0.02 Å shorter moved one molecule's Hf 4f by 0.22 eV.", "not_calculated": "The lines of 1 further sort of atom in or beside the species.", "substrate": {"about": "Its own lines are of a hole on one atom near the clean slab's middle, which is only 4 Å under its outermost atoms, moved by their initial-state shifts to the mean of that element's atoms there.", "binding_energy_eV": {"Al 2p3/2": {"r²SCAN": 80.01, "HSE06": 79.96, "PBEsol": 79.77}, "O 1s": {"r²SCAN": 536.87, "HSE06": 536.83, "PBEsol": 536.89}}, "standard_deviation_of_those_atoms'_levels_in_r²SCAN_eV": {"Al": 0.31, "O": 0.49}, "electronic_permittivity_in_the_slab's_middle_in_r²SCAN": 2.8, "change_of_the_vacuum_level_from_the_clean_face's_in_r²SCAN_eV": -0.75}, "lines": [{"line": "Al 2p3/2", "atom": "Al1", "which_is": "Al in C2H6Al, bonded to 2 C, and to 2 O of the surface", "atoms_like_it_with_itself": 1, "bond_lengths_ang": {"C": [1.93, 2.06], "surface O": [1.81, 1.83]}, "height_over_the_clean_face's_outermost_heavy_atom_ang": 1.1, "binding_energy_eV": {"r²SCAN": 80.04, "HSE06": 80.0, "PBEsol": 79.87}, "shifts": [{"from": "the substrate's own line", "eV": {"r²SCAN": 0.03, "HSE06": 0.03, "PBEsol": 0.1}, "initial-state_part_in_r²SCAN_eV": -0.04, "final-state_part_in_r²SCAN_eV": 0.07}, {"from": "free AlMe3's Al bonded to 3 C", "eV": {"r²SCAN": 0.7, "HSE06": 0.7, "PBEsol": 0.55}, "initial-state_part_in_r²SCAN_eV": 1.68, "final-state_part_in_r²SCAN_eV": -0.98}], "in_r²SCAN": {"bader_charge_without_and_with_the_hole_e": [2.37, 2.56], "species'_gain_of_bader_electrons_with_the_hole": 0.28, "correction_for_the_hole's_images_already_included_eV": 3.0}}, {"line": "C 1s", "atom": "C2", "which_is": "C in CH3, bonded to 3 H, and to Al of the surface", "atoms_like_it_with_itself": 1, "bond_lengths_ang": {"H": [1.09, 1.09, 1.1], "surface Al": [1.99]}, "height_over_the_clean_face's_outermost_heavy_atom_ang": 0.5, "binding_energy_eV": {"r²SCAN": 288.78, "HSE06": 288.83, "PBEsol": 288.87}, "shifts": [{"from": "free AlMe3's C bonded to 3 H and Al", "eV": {"r²SCAN": -0.67, "HSE06": -0.65, "PBEsol": -0.67}, "initial-state_part_in_r²SCAN_eV": 0.38, "final-state_part_in_r²SCAN_eV": -1.05}], "in_r²SCAN": {"bader_charge_without_and_with_the_hole_e": [-0.6, -1.33], "species'_gain_of_bader_electrons_with_the_hole": 0.17, "correction_for_the_hole's_images_already_included_eV": 2.88}}, {"line": "C 1s", "atom": "C3", "which_is": "C in C2H6Al, bonded to 3 H and Al, and to Al of the surface", "atoms_like_it_with_itself": 1, "bond_lengths_ang": {"H": [1.09, 1.1, 1.1], "Al": [2.06], "surface Al": [2.19]}, "height_over_the_clean_face's_outermost_heavy_atom_ang": 1.5, "binding_energy_eV": {"r²SCAN": 290.6, "HSE06": 290.65, "PBEsol": 290.62}, "shifts": [{"from": "free AlMe3's C bonded to 3 H and Al", "eV": {"r²SCAN": 1.15, "HSE06": 1.17, "PBEsol": 1.08}, "initial-state_part_in_r²SCAN_eV": 2.07, "final-state_part_in_r²SCAN_eV": -0.92}], "in_r²SCAN": {"bader_charge_without_and_with_the_hole_e": [-0.9, -1.48], "species'_gain_of_bader_electrons_with_the_hole": 0.15, "correction_for_the_hole's_images_already_included_eV": 3.03}}, {"line": "C 1s", "atom": "C4", "which_is": "C in C2H6Al, bonded to 3 H and Al", "atoms_like_it_with_itself": 1, "bond_lengths_ang": {"H": [1.09, 1.09, 1.09], "Al": [1.93]}, "height_over_the_clean_face's_outermost_heavy_atom_ang": 2.7, "binding_energy_eV": {"r²SCAN": 289.76, "HSE06": 289.81, "PBEsol": 289.83}, "shifts": [{"from": "free AlMe3's C bonded to 3 H and Al", "eV": {"r²SCAN": 0.31, "HSE06": 0.33, "PBEsol": 0.29}, "initial-state_part_in_r²SCAN_eV": 1.05, "final-state_part_in_r²SCAN_eV": -0.74}], "in_r²SCAN": {"bader_charge_without_and_with_the_hole_e": [-0.72, -1.39], "species'_gain_of_bader_electrons_with_the_hole": 0.12, "correction_for_the_hole's_images_already_included_eV": 3.2}}, {"line": "O 1s", "atom": "O5", "which_is": "surface O bonded to 2 Al, and to Al of the species", "atoms_like_it_with_itself": 2, "bond_lengths_ang": {"Al": [1.78, 1.89], "species Al": [1.83]}, "height_over_the_clean_face's_outermost_heavy_atom_ang": 0.1, "binding_energy_eV": {"r²SCAN": 537.29, "HSE06": 537.26, "PBEsol": 537.32}, "shifts": [{"from": "the substrate's own line", "eV": {"r²SCAN": 0.42, "HSE06": 0.44, "PBEsol": 0.43}, "initial-state_part_in_r²SCAN_eV": 0.32, "final-state_part_in_r²SCAN_eV": 0.1}], "in_r²SCAN": {"bader_charge_without_and_with_the_hole_e": [-1.67, -0.94], "correction_for_the_hole's_images_already_included_eV": 2.85}}, {"line": "Al 2p3/2", "atom": "Al6", "which_is": "surface Al bonded to 4 O, and to C of the species", "atoms_like_it_with_itself": 1, "bond_lengths_ang": {"O": [1.84, 1.85, 1.9, 1.95], "species C": [1.99]}, "height_over_the_clean_face's_outermost_heavy_atom_ang": -0.9, "binding_energy_eV": {"r²SCAN": 79.62, "HSE06": 79.56, "PBEsol": 79.41}, "shifts": [{"from": "the substrate's own line", "eV": {"r²SCAN": -0.4, "HSE06": -0.4, "PBEsol": -0.36}, "initial-state_part_in_r²SCAN_eV": -0.38, "final-state_part_in_r²SCAN_eV": -0.02}], "in_r²SCAN": {"bader_charge_without_and_with_the_hole_e": [2.44, 2.76], "correction_for_the_hole's_images_already_included_eV": 2.73}}, {"line": "Al 2p3/2", "atom": "Al7", "which_is": "surface Al bonded to 3 O, and to C of the species", "atoms_like_it_with_itself": 1, "bond_lengths_ang": {"O": [1.68, 1.77, 1.78], "species C": [2.19]}, "height_over_the_clean_face's_outermost_heavy_atom_ang": -0.2, "binding_energy_eV": {"r²SCAN": 80.35, "HSE06": 80.33, "PBEsol": 80.14}, "shifts": [{"from": "the substrate's own line", "eV": {"r²SCAN": 0.34, "HSE06": 0.37, "PBEsol": 0.37}, "initial-state_part_in_r²SCAN_eV": 0.15, "final-state_part_in_r²SCAN_eV": 0.19}], "in_r²SCAN": {"bader_charge_without_and_with_the_hole_e": [2.46, 2.82], "correction_for_the_hole's_images_already_included_eV": 2.81}}, {"line": "Al 2p3/2", "atom": "Al8", "which_is": "surface Al bonded to 5 O", "atoms_like_it_with_itself": 1, "bond_lengths_ang": {"O": [1.82, 1.83, 1.83, 1.89, 1.89]}, "height_over_the_clean_face's_outermost_heavy_atom_ang": -2.4, "binding_energy_eV": {"r²SCAN": 80.01, "HSE06": 79.96, "PBEsol": 79.77}, "shifts": [{"from": "the substrate's own line", "eV": {"r²SCAN": 0.0, "HSE06": 0.0, "PBEsol": 0.0}, "initial-state_part_in_r²SCAN_eV": -0.11, "final-state_part_in_r²SCAN_eV": 0.11}], "in_r²SCAN": {"bader_charge_without_and_with_the_hole_e": [2.51, 2.97], "correction_for_the_hole's_images_already_included_eV": 2.6}}], "agreement_of_the_functionals": {"shifts_whose_sign_they_agree_on": 7, "shifts_whose_sign_they_disagree_on": 0, "other_shifts_within_0.1_eV_of_zero_in_one_or_more": 2, "their_mean_span": "0.05 eV, or 12% of the shifts' mean size"}, "clean_face's_top_atoms'_binding_energies_in_r²SCAN_eV": ["O bonded to 3 Al, 0.7 Å deep: 536.45", "O bonded to 3 Al, 1.3 Å deep: 537.56", "Al bonded to 4 O, 1.8 Å deep: 80.06", "O bonded to 2 Al, 1.2 Å deep: 535.84", "O bonded to 2 Al, 0.9 Å deep: 536.95", "Al bonded to 5 O, 0.9 Å deep: 79.80", "Al bonded to 5 O, 2.2 Å deep: 80.39", "Al bonded to 3 O, 0.5 Å deep: 79.98"], "structure": {"about": "In Å, with z along the outward normal. The atoms with lines are numbered, and the rest of the species and the slab's nearest atoms follow.", "cell_ang": [[10.363, 0.0, 0.0], [-0.074, 10.699, 0.0], [0.0, 0.0, 24.0]], "atoms": ["Al1 0.00 0.00 0.00", "C2 -1.72 -3.24 -0.61", "C3 1.99 0.38 0.38", "C4 -0.95 -0.45 1.62", "O5 -0.31 1.48 -1.02", "Al6 -0.49 -2.66 -2.06", "Al7 1.43 1.64 -1.33", "Al8 1.62 -3.91 -3.50", "H -2.54 -2.55 -0.40", "H -1.10 -3.24 0.30", "H -2.14 -4.24 -0.66", "H -2.01 -0.65 1.43", "H -0.89 0.36 2.36", "H -0.55 -1.35 2.10", "H 1.90 0.62 1.45", "H 2.34 -0.65 0.29", "H 2.89 0.95 0.08", "O 2.47 2.93 -1.59", "O 1.95 0.42 -2.50", "O -0.42 -0.89 -1.51", "O 0.69 -3.79 -5.05", "O 2.11 -5.67 -3.68", "O 1.15 -2.25 -2.90", "O 0.09 -4.35 -2.48", "O 3.47 -3.72 -3.86", "Al -1.44 0.52 -2.19", "O -1.54 -2.42 -3.70", "O -2.68 -5.95 -2.62", "O -2.64 1.90 -2.39", "Al 0.84 -0.61 -3.42", "O -3.02 -0.52 -2.30", "O -0.55 0.52 -3.71", "Al 3.79 -5.50 -4.52", "Al -1.14 -5.28 -3.18", "O -4.19 -3.39 -2.65", "Al -3.22 -1.98 -3.30", "Al 1.50 -4.60 -6.48", "Al 3.65 0.19 -2.85", "O 4.79 1.49 -2.30", "Al 1.05 -6.90 -4.32", "Al -0.99 -3.31 -5.18"]}, "run_times": ["the ground state of a slab in VASP, in PBEsol and then r²SCAN and then HSE06, with its answer to a field (112 atoms): 753 s on 16 vCPUs (Intel Xeon).", "a core hole of a slab in VASP, in PBEsol and then r²SCAN and then HSE06, 8 runs (112 atoms): 341 to 487 s each on 16 vCPUs (AMD EPYC, Intel Xeon)."]}